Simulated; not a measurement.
{"formula": "Mn2FeIr9", "space_group": "P4/mmm", "property": "Bader charges", "method": {"name": "r²SCAN, with Bader's analysis of the density", "program": "our DFT code", "known_error": "In our tests on over 100 crystals, our DFT code's and VASP's mean charges of an element differed by 0.01 e in the median, and by about 0.3 e at most, in perchlorates, where our DFT code's match a calculation with all the electrons."}, "notes": ["Sites are numbered by element in the order of the structure's list, and are given only where an element's atoms differ by 0.05 e or more.", "A Bader charge is not an oxidation state: in a salt it's usually smaller, and in an alloy it also counts how the atoms share the space.", "Our own script averages the atoms' charges, and gives any maximum of the density on a bond between two like atoms of a non-metal or metalloid to those atoms.", "Electrons between the atoms, as in an electride, count as an atom's unless the density has a maximum there.", "The values leave out spin–orbit coupling.", "The remaining notes are on the crystal's structure and ground state.", "r²SCAN puts the magnetic metals Cr, Fe and Co too low in energy beside many of their compounds, so one that has been made can seem unstable, most of all where that element is among its competing phases.", "r²SCAN can give a metal moments that are too large, or that the real one lacks, and can choose the wrong order."], "structure": {"cell": {"a": 3.814, "c": 11.454}, "sites": [["Mn", "2g", 0, 0, 0.3322], ["Fe", "1a", 0, 0, 0], ["Ir", "1c", 0.5, 0.5, 0], ["Ir", "2e", 0, 0.5, 0.5], ["Ir", "2h", 0.5, 0.5, 0.3332], ["Ir", "4i", 0, 0.5, 0.1654]], "relaxed_in": "r²SCAN", "starting_structure": "a calculated one from the Alexandria database"}, "values": {"mean_charges_e": {"Mn": 1.03, "Fe": 0.91, "Ir": -0.33}, "charges_of_unlike_sites_e": {"Ir1": -0.29, "Ir2": -0.34, "Ir3": -0.34, "Ir4": -0.33}, "mean_basin_volumes_Å3": {"Mn": 8.9, "Fe": 9.0, "Ir": 15.5}}, "ground_state": {"method": "r²SCAN", "program": "our DFT code", "energy_above_hull_meV_per_atom": 23, "magnetic_order": "antiferromagnetic"}, "run_times": {"this_property": ["Our DFT code, r²SCAN single point with Bader charges (24 atoms, 324 k-points, spin-polarised): 73 s on 16 vCPUs (AMD EPYC)."]}}